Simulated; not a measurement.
{"property": "capture of carriers at a defect's level", "host": "monoclinic HfO₂", "formula": "HfO2", "space_group": "P2_1/c", "defect": "La on a site of Hf next to S on a site of O", "symbol": "La_Hf–S_O", "level": "(+3/+2)", "lies_on": "site 2 of O's 2 kinds (3 Hf at a mean 2.08 Å in the crystal)", "series": ["Capture at the levels of La_Hf–S_O in monoclinic HfO₂", "Capture at the (+3/+2) level of La_Hf in monoclinic HfO₂, alone and with a neighbouring defect", "Capture at the (+3/+2) level of S_O in monoclinic HfO₂, alone and with a neighbouring defect"], "method": "Every value is calculated by DFT, and not measured, in our plane-wave PAW DFT code. Each is under its method's name: the screened hybrid HSE06; DD-r²SCAN, which is r²SCAN with a share of 1/ε∞ = 0.22 of unscreened exact exchange; the middle-range hybrid HISS; or plain r²SCAN, whose gap is too narrow. The cell has 144 sites, on r²SCAN's lattice, with one mean-value k-point and smooth cutoffs centred on 510 eV (HSE06 and HISS) and 540 eV (DD-r²SCAN and r²SCAN). Each charge's start came from a search of many sites, shapes and spins in r²SCAN and HSE06, on an earlier build. HSE06 relaxed those starts. To find two states that a downhill path joins, one charge's structure is then given the other charge and relaxed. Each method relaxed both states at those spins, and followed each along the line through the minima, with closed shells kept unpolarised. Lower electronic states were searched for at both minima's structures, and not at the other points. The points take a looser SCF tolerance than the default, which moved a test's energy by under 0.2 meV. Where the carrier leaves its orbital on the defect, the difference of the two curves is extended as a straight line. Levels have Kumagai and Oba's correction (Phys. Rev. B 89, 195205), and count from that method's own band edges. The ions beyond the cell are added, as a second vibration that a point charge displaces, to the relaxation energies, Huang–Rhys factors, light, barriers and cross-sections. Cross-sections follow Alkauskas, Yan and Van de Walle (Phys. Rev. B 90, 075202), on each method's anharmonic curves. All take HSE06's electron–phonon coupling with the bands within 26 meV of the edge, uncorrected for the cell's charge, and a point charge's Sommerfeld factor at HSE06's harmonic mean mass. That analysis is by our own code. There is no spin–orbit coupling, dispersion term, vibrational entropy or narrowing of the gap by vibrations.", "lab_check": {"result": "This kind missed most of the marks that were set before it was compared with measurements. Only its levels passed. The figures are HSE06's, mostly for Si, Ge and GaN, and no gate oxide or silicon nitride was checked.", "levels": "Passed in HSE06 and DD-r²SCAN, and missed in the other two. 55 of 57 were found, and missed by 0.13 eV on average (10% of the gap), and by up to 0.67. DD-r²SCAN's missed by 0.13, HISS's by 0.18 and r²SCAN's by 0.28. Differences within a host missed by 0.14 eV, which is 90% of their mean size, though those over 0.2 eV had the right sign in 93% of pairs. The only three in oxides (Ga₂O₃ and ZnO) were all about 0.4 eV too shallow (34 to 71% of their depth). HSE06's gaps of GaN and AlN are 8% too narrow, and the other hybrids' 5 to 16% too wide. Oxides' gaps may be further off.", "relaxation_energies": "Missed. 20 were too large by 0.17 eV on average (53% of the measured mean), as an offset and not a factor, and the other hybrids' were larger still. In GaN about 0.07 eV of that comes from how the measured ones are defined. Changes within a host were good to 28%, and those over 0.1 eV had the right sign in 96% of pairs. Ten phonon energies were 37% too low, largely as they leave out the ions beyond the cell.", "light": "Missed. All 16 energies were too low, by 0.45 eV on average (17%; DD-r²SCAN's missed by 12% and HISS's by 11%) and by up to 1.3 in ZnO, though changes over 0.2 eV within a host all had the right sign. Ten widths in GaN were within 11% on average, but their order was unreliable.", "cross_sections": "Missed badly. 30 of 44 got a value. The 16 that release under three times their relaxation energy were off by a median factor of 10, and by up to 10⁵. The other 14 were off by a median factor of about 6,000, and by up to 10¹⁰ or more, nearly all too low, as were all 7 at attractive centres.", "barriers": "Missed. The cross-sections' own had a value for only 11, which missed by 0.02 eV on average, or as much as their size. Of the 16 classical barriers on the curves, 8 were under 0.1 eV, and the rest were 0.12 to 2.3 eV. So a high barrier or a small cross-section here doesn't show that the real capture is slow."}, "known_error": "A random sample, of 69 levels of 25 defects, was repeated in HSE06 in a cell about twice as large, at one k-point. In gaps over 2 eV the levels moved by 0.3% of the gap on average, the relaxation energies by 1.5% of their mean and the barriers by 5% of theirs. In narrower gaps those were 1.3%, 7% and 27%, the last mostly in a few cases. Cross-sections typically moved under twofold, but at worst by over 10⁵ (in Ge). By the later, fuller set of those repeats, about one in nine distances between the minima, and one in seven Huang–Rhys factors, moved by 10% or more. Searching 26 crossings in all coordinates changed their barriers by about 20% of their mean, and lowered 5 by over 0.1 eV. In a small cell, VASP's HSE06 repeated 172 sums of the two relaxation energies to 0.3% of their mean in the wider gaps, and to 0.5% in the narrower. In one more it ended in another electronic state, and was 55% higher. A barrier that rests on an extended curve is rough. Searching 61 defects again, with three times the random moves, found a lower state at 7 of their 183 stable charges (4%).", "definitions": "Q is the mass-weighted distance along the straight line from the higher charge's minimum (x = 0) to the lower's (x = 1). A charge's relaxation energy is its energy at the other's structure above its own minimum. Its phonon energy is from the cell's curvature along Q about that minimum, and its Huang–Rhys factor counts the phonons in its relaxation. A barrier on the curves is the least classical energy at which the two states meet, with the carrier at its band's edge. Tunnelling or a crossing off the line can make a real activation energy far lower, and a repulsive centre's field adds to it. Marcus's is (released − λ)²/4λ, for the mean relaxation energy λ, where the two are within twofold. A capture is inverted if it releases more than the final charge's relaxation energy. Light's energies are vertical ones, between the level and that band's edge. They're given where they lie in the gap and both charges keep the carrier on the defect, and don't show that it glows. A width is at half height, for a Gaussian. It takes one vibration along the line for all those in the cell, and so is narrower than they would give wherever soft and stiff ones both take part. A cross-section is for direct capture by many phonons alone, into one final structure, and is the coefficient over √(3kT/m), with the density-of-states mass. It leaves out capture through excited or hydrogen-like states, other vibrations, Auger capture and light, so a real one can be far larger. The carrier is taken to be in its band, though many oxides trap holes by themselves. A host's atom between the sites, with an empty site beside it, has sometimes just swung aside by about 1 Å, with its bonds whole. A small v is a vacancy.", "notes_with_values_in_HSE06_unless_they_name_another_method": ["In this host HSE06 traps a hole with no defect, about 0.11 eV from its band's edge. So a defect binds one only by as much as its level is deeper than that.", "Some of these results are doubtful; see the notes after them."], "band_gap_eV": {"HSE06": 5.72, "DD-r²SCAN": 6.58, "HISS": 6.58, "r²SCAN": 4.59}, "level_above_valence_band_eV": {"HSE06": 2.22, "DD-r²SCAN": 2.55, "HISS": 2.79, "r²SCAN": 1.3}, "distance_between_the_minima_u½Å": {"HSE06": 5.16, "DD-r²SCAN": 5.38, "HISS": 5.42, "r²SCAN": 5.02}, "longest_move_of_an_atom_Å": {"HSE06": 0.54, "DD-r²SCAN": 0.55, "HISS": 0.56, "r²SCAN": 0.52}, "part_of_each_relaxation_energy_from_ions_beyond_the_cell_eV": 0.28, "states": [{"charge": 3, "net_spin_μB": 0, "structure_in_HSE06": "One S lies between the sites, with 3 O at 1.64 to 1.87 Å, 4 Hf at 2.54 to 3.35 Å and 1 La at 2.97 Å. One La lies on a 7-fold site of Hf, with 6 O at 2.21 to 2.45 Å and 1 S at 2.97 Å. A 3-fold site of O is empty, 1.96 Å from the S and 2.11 Å from the La. Those two atoms are 2.97 Å apart.", "relaxation_energy_eV": {"HSE06": 2.17, "DD-r²SCAN": 2.21, "HISS": 2.42, "r²SCAN": 1.78}, "phonon_energy_meV": {"HSE06": 55, "DD-r²SCAN": 55, "HISS": 59, "r²SCAN": 51}, "Huang_Rhys_factor": {"HSE06": 38.0, "DD-r²SCAN": 38.0, "HISS": 40.0, "r²SCAN": 33.0}}, {"charge": 2, "net_spin_μB": 1, "structure_in_HSE06": "One S lies between the sites, with 2 O at 1.71 to 1.90 Å, 3 Hf at 2.48 to 3.25 Å and 1 La at 2.81 Å. One La lies on a 7-fold site of Hf, with 6 O at 2.21 to 2.47 Å and 1 S at 2.81 Å. A 3-fold site of O is empty, 1.61 Å from the S and 2.17 Å from the La. Those two atoms are 2.81 Å apart.", "relaxation_energy_eV": {"HSE06": 1.78, "DD-r²SCAN": 1.89, "HISS": 1.89, "r²SCAN": 1.8}, "phonon_energy_meV": {"HSE06": 24, "DD-r²SCAN": 25, "HISS": 25, "r²SCAN": 23}, "Huang_Rhys_factor": {"HSE06": 66.0, "DD-r²SCAN": 68.0, "HISS": 67.0, "r²SCAN": 68.0}}], "electron_capture": {"reaction": "La_Hf–S_O(+3) + e⁻ → La_Hf–S_O(+2)", "centre": "attractive", "energy_released_eV": {"HSE06": 3.5, "DD-r²SCAN": 4.03, "HISS": 3.79, "r²SCAN": 3.29}, "barrier_on_the_curves_eV": {"DD-r²SCAN": "over 2.5"}, "Marcus's_barrier_eV": {"HSE06": 0.29, "DD-r²SCAN": 0.48, "HISS": 0.31, "r²SCAN": 0.32}, "emitted_light_eV": {"HSE06": 1.72, "DD-r²SCAN": 2.14, "HISS": 1.9, "r²SCAN": 1.49}, "its_width_at_0_K_eV": {"HSE06": 0.45, "DD-r²SCAN": 0.45, "HISS": 0.45, "r²SCAN": 0.46}, "absorbed_light_that_frees_the_carrier_eV": {"HSE06": 5.66, "DD-r²SCAN": 6.25, "HISS": 6.21}, "doubts_on_the_cross_section": "An attractive centre often captures much faster through its hydrogen-like states.", "direct_multiphonon_cross_section_at_300_K_cm²": {"HSE06": "under 1e-24", "DD-r²SCAN": "under 1e-24", "HISS": "under 1e-24", "r²SCAN": 1.2e-22}, "in_HSE06": {"coupling_eV_per_u½Å": 0.0011, "coupling_taken_at": "La_Hf–S_O(+2)", "Sommerfeld_factor_at_300_K": 31.0}}, "hole_capture": {"reaction": "La_Hf–S_O(+2) + h⁺ → La_Hf–S_O(+3)", "centre": "repulsive", "energy_released_eV": {"HSE06": 2.22, "DD-r²SCAN": 2.55, "HISS": 2.79, "r²SCAN": 1.3}, "barrier_on_the_curves_eV": {"HSE06": 0.0, "DD-r²SCAN": 0.06, "HISS": 0.08, "r²SCAN": 0.09}, "Marcus's_barrier_eV": {"HSE06": 0.01, "DD-r²SCAN": 0.03, "HISS": 0.05, "r²SCAN": 0.03}, "emitted_light_eV": {"HSE06": 0.05, "DD-r²SCAN": 0.33, "HISS": 0.36}, "absorbed_light_that_frees_the_carrier_eV": {"HSE06": 4.0, "DD-r²SCAN": 4.44, "HISS": 4.68, "r²SCAN": 3.09}, "doubts_on_the_cross_section": "A point charge overstates the repulsion of so heavy or weakly screened a carrier.", "direct_multiphonon_cross_section_at_300_K_cm²": {"HSE06": 2.7e-19, "DD-r²SCAN": 6.7e-20, "HISS": 4.9e-20, "r²SCAN": 1.3e-20}, "its_range_among_the_hybrids_in_decades": 0.7, "in_HSE06": {"coupling_eV_per_u½Å": 0.018, "coupling_taken_at": "La_Hf–S_O(+3)", "Sommerfeld_factor_at_300_K": 6.9e-06, "coefficient_at_300_K_cm³_per_s": 1.8e-12, "cross_section_cm²": {"150 K": 7.9e-21, "450 K": 1.3e-18}, "its_activation_energy_near_300_K_eV": 0.11}}, "agreement_between_methods": {"the_level_lies": {"in the gap's lower half": "HSE06, DD-r²SCAN, HISS and r²SCAN"}, "the_lower_barrier_on_the_curves_is": {"the hole's": "HSE06, DD-r²SCAN, HISS and r²SCAN"}, "the_electron's_capture_is": {"inverted": "HSE06, DD-r²SCAN, HISS and r²SCAN"}, "the_hole's_capture_is": {"inverted": "HSE06, DD-r²SCAN and HISS", "not inverted": "r²SCAN"}, "range_of_λ_among_the_hybrids_as_percent_of_its_mean": 9}, "atoms_in_HSE06": {"orbital_that_takes_the_carrier": "By Löwdin's projections at x = 0.4 and one k-point, which can make like atoms differ, it has 38% on S1 (mostly p), 20% on O1 (mostly p), 7% on O3 (mostly p), 7% on La1 (mostly d) and 5% on Hf2 (mostly d), and 1% on the half of the atoms that is furthest from the defect.", "bonds_and_near_distances_that_change_most_Å_from_+3_to_+2": ["O1–S1 1.643 → 2.516", "Hf5–O1 2.477 → 2.134", "Hf4–S1 3.078 → 3.246", "Hf4–O1 2.204 → 2.039", "S1–La1 2.973 → 2.810", "O1–Hf3 2.252 → 2.114"], "columns": "atom | place at x = 0, in Å from the defect's middle | move to x = 1, in Å | moments at x = 0 and 1, in μB | Bader charges likewise", "nearest_atoms": ["S1 | 0.41 -1.10 0.97 | -0.11 0.10 -0.34 | 0.00 0.41 | 0.98 0.29", "La1 | -0.78 1.38 -0.17 | -0.02 0.08 -0.03 | 0.00 0.04 | 2.17 2.15", "O3 | 0.85 -2.75 0.22 | 0.00 0.00 -0.05 | 0.00 0.21 | -1.26 -1.19", "O4 | 1.26 2.19 0.17 | 0.00 0.02 0.00 | 0.00 0.00 | -1.36 -1.36", "O5 | -1.60 2.83 -1.66 | -0.03 0.05 -0.02 | 0.00 0.00 | -1.39 -1.39", "O6 | -2.00 2.87 1.12 | -0.01 0.01 0.01 | 0.00 0.00 | -1.39 -1.39", "Hf1 | -0.45 -1.04 -2.86 | 0.01 0.01 0.02 | 0.00 0.01 | 2.74 2.74", "Hf2 | 2.43 -1.37 -0.56 | 0.01 0.01 -0.01 | 0.00 0.02 | 2.69 2.68", "O7 | -1.85 0.07 -1.81 | -0.01 0.03 -0.01 | 0.00 0.00 | -1.40 -1.40", "O8 | 1.33 -1.90 -2.24 | 0.03 -0.01 -0.04 | 0.00 0.01 | -1.38 -1.38", "O9 | -2.49 0.06 1.00 | 0.06 -0.01 0.00 | 0.00 0.00 | -1.39 -1.40", "Hf3 | -1.54 -0.94 2.58 | 0.16 -0.09 0.00 | 0.00 0.01 | 2.71 2.74", "Hf4 | 1.73 -3.66 2.06 | -0.08 0.11 0.05 | 0.00 0.01 | 2.78 2.78", "Hf5 | 1.25 -1.27 4.72 | -0.03 -0.08 -0.04 | 0.00 0.00 | 2.78 2.78"]}, "curves_in_HSE06": {"columns": "x | Q in u½Å | the cell's energy in eV above its own minimum, of La_Hf–S_O(+3) | of La_Hf–S_O(+2). Brackets mark a point that the curve leaves out, as one charge's electrons are changing their state there or before it, and a dash one that wasn't obtained.", "points": ["-0.39 | -2.00 | 2.673 | 4.859", "-0.31 | -1.59 | 1.454 | 3.556", "-0.22 | -1.14 | 0.625 | 2.608", "-0.16 | -0.85 | 0.309 | 2.198", "0.00 | 0.00 | 0.000 | 1.499", "0.20 | 1.03 | 0.248 | 0.977", "0.40 | 2.06 | 0.720 | 0.547", "0.60 | 3.09 | 1.184 | 0.247", "0.80 | 4.13 | 1.564 | 0.066", "1.00 | 5.16 | 1.882 | 0.000", "1.30 | 6.69 | 2.374 | 0.181", "1.53 | 7.91 | 2.907 | 0.614", "1.79 | 9.25 | 3.736 | 1.403", "2.07 | 10.66 | 4.946 | 2.600"]}, "host_crystal": {"primitive_cell_Å": ["5.1136 0.0000 -0.0068", "0.0000 5.1816 0.0000", "-0.8647 0.0000 5.2237"], "supercell_matrix": [[-1, 2, -1], [1, 2, 1], [2, -1, -1]], "nearest_image_Å": 12.4, "means_over_directions_in_r²SCAN": {"optical_permittivity": 4.55, "static_permittivity": 17.6, "mean_longitudinal_optical_phonon_meV": 83}, "masses_of_one_band_and_valley_in_HSE06": {"electron": {"density_of_states": 1.6, "harmonic_mean": 1.3}, "hole": {"density_of_states": 3.1, "harmonic_mean": 2.7}}}, "notes_on_the_results": {"notes_with_values_in_HSE06_unless_they_name_another_method": ["In La_Hf–S_O(+3), S has left its site.", "The search for starts, in HSE06 or r²SCAN, met a state well under its own lowest La_Hf–S_O(+3), at this charge or another, in which the host had rearranged further or another defect had formed. That state wasn't taken as a start.", "In La_Hf–S_O(+2), S has left its site.", "La_Hf–S_O(+2) is never the lowest charge (a negative U), by at least 0.50 eV: +3 and +1 are equal at 1.72 eV from the valence band's edge.", "In HSE06, DD-r²SCAN, HISS and r²SCAN the carrier moves to other atoms on the way to the conduction band, and the curves follow it. Its first orbital might give a lower barrier.", "In DD-r²SCAN the bound on the electron's barrier holds only on this straight line. Two parabolas with the mean relaxation energy would cross at under half that height, so a bent path may be far lower."]}, "run_times": ["HSE06 relaxation and search for lower electronic states in our DFT code, 3 runs (144 atoms): 38 to 53 s each on one H100.", "HSE06 in our DFT code: both charges' relaxations, the points of both curves, and the searches for lower electronic states (144 atoms): 257 s on one H100.", "HSE06 relaxation of the perfect supercell, and band edges in the primitive cell, in our DFT code (144 atoms): 19 s on one H200.", "HSE06 electron–phonon couplings with the band edges in our DFT code (144 atoms): 164 s on one H100.", "DD-r²SCAN in our DFT code: both charges' relaxations, the points of both curves, and the searches for lower electronic states (144 atoms): 354 s on one H100.", "DD-r²SCAN relaxation of the perfect supercell, and band edges in the primitive cell, in our DFT code (144 atoms): 17 s on one H200.", "HISS in our DFT code: both charges' relaxations, the points of both curves, and the searches for lower electronic states (144 atoms): 313 s on one H100.", "HISS relaxation of the perfect supercell, and band edges in the primitive cell, in our DFT code (144 atoms): 49 s on one H200.", "r²SCAN in our DFT code: both charges' relaxations, the points of both curves, and the searches for lower electronic states (144 atoms): 1,449 s on 32 vCPUs (Intel Xeon 6975P-C).", "r²SCAN relaxation of the perfect supercell, and band edges in the primitive cell, in our DFT code (144 atoms): 20 s on 32 vCPUs (AMD EPYC)."]}